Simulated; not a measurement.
{"step": "SiF2CH3* → CH3* + SiF2*", "face": "MnP-type RhSi(011)", "about": "Part of a network of reactions for the thermal atomic layer deposition of RhSi on itself. The slab was cut from the crystal at rev-vdW-DF2's lattice (a = 5.570, b = 3.107, c = 6.393 Å), and is 7.0 Å thick, with its lowest 50% of atoms held and Si outermost. In rev-vdW-DF2 it had the lowest surface energy of 38 endings of 9 low-index faces that aren't polar, each in its smallest cell, at chemical potentials midway between those of the film's equilibria with its two neighbouring solids. In rev-vdW-DF2's tests of this slab with Cl, CO and an adatom, a finer k-mesh than the energies' moved an energy of adsorption by up to 0.02 eV (1.2%), and more held layers by 0.05 eV (3.8%), where the percentages are of those energies' mean size. The film is taken to be this form of the crystal, though it may grow in another, or be amorphous.", "method": "Plane-wave PAW DFT in our DFT code. rev-vdW-DF2 made the structures and vibrations, from starts that learned potentials proposed, and r²SCAN+rVV10, optB88-vdW and RPBE are single points on those structures. optB88-vdW is close kin to rev-vdW-DF2, so their agreement shows little, and RPBE has no dispersion, so it binds large fragments too weakly. A star marks what is adsorbed. Each fragment is alone in its cell on a clean face, where a film that grows is crowded and rough. Energies are electronic, with no zero-point energy unless they say so. The slab is Rh48Si48, with its lowest 48 atoms held, in a cell of 1.58 nm² by 25 Å, with a dipole correction. Its k-mesh is 2×2 shifted for structures and 2×2 shifted for energies, which are extrapolated from a Gaussian smearing of 0.2 eV. Each energy had a search for lower electronic states. rev-vdW-DF2's also tested for a magnet, and the other methods have spin only where it found one. Wavenumbers are with the slab held still, so by the reduced mass the stretch of a bond to one of its atoms is too low, by up to about half where that atom is much the lighter. Reactants and products are each at their lowest found, and apart, from runs that aren't among those timed here. Atoms count as bonded within 1.22 times the sum of their covalent radii plus 0.1 Å, and hollows of different stacking aren't told apart.", "search": "The learned potential PET-MAD began 18 scans and 40 guesses with the bonds half made, and refined the lowest, which it also tried at 24 other places. Another learned potential climbed from 32 copies of the lowest tops. DFT tried 4 of the lowest paths, and a lower one may exist. Moves between sites and conformers are taken to be faster than the step. One calculator jumped between all these structures, which is the likely cause of any warning on its trajectory's energy.", "known_errors": ["Against 15 barriers of small molecules on Ru, Rh, Ir and NiAl, derived from measurements (three are those of functionals that match molecular beams, one of them RPBE), the mean absolute error was 0.41 eV (46% of the mean size) in rev-vdW-DF2, 0.50 (55%) in r²SCAN+rVV10, 0.35 (39%) in optB88-vdW and 0.16 (18%) in RPBE. On average rev-vdW-DF2 put the 7 from the gas 0.56 eV (77%) too low, the 5 splittings on the surface 0.29 eV (31%) too low and the 3 recombinations 0.28 eV (22%) too high. In rev-vdW-DF2, 29 differences between them of over 0.2 eV (0.87 on average) were 58% off, and 86% had the right sign. So rev-vdW-DF2 missed our pass mark (0.2 eV and 25%, with differences under 50% off and 85% right in sign). RPBE met it. Trends between faces are barely tested. No measured case had a halogen, a precursor or a large ligand, or was on Mo or a silicide.", "A random 162 steps were searched again on PET-MAD alone, about three times as hard and from another seed. In rev-vdW-DF2 its top was over 0.1 eV lower (about 14% of a typical barrier) in 24, and that much higher in 11. Only 10 of the lower ones were converged saddles that lead to the products, and those were at most 0.5 eV lower.", "As a test of the program alone, VASP made r²SCAN+rVV10 single points on the same structures for 1099 steps of smaller fragments without spin. Its barriers differed from our DFT code's by a mean 0.004 eV (0.6% of their mean size), and by at most 0.03."], "outcome": "The top is a saddle that was converged on DFT's forces, with a negative curvature along its mode. DFT relaxations from its two sides gave the structures before and after it. Those could stop at 0.05 eV/Å, so either may be a shelf and no true minimum.", "top_above_the_reactants_eV": {"rev-vdW-DF2": 0.6, "r²SCAN+rVV10": 0.56, "optB88-vdW": 0.64, "RPBE": 0.59, "range": "0.08 eV, 13% of their mean size (0.08 eV without RPBE)"}, "reaction_energy_eV": {"rev-vdW-DF2": -0.45, "r²SCAN+rVV10": -0.45, "optB88-vdW": -0.45, "RPBE": -0.52, "range": "0.07 eV, 15% of their mean size (0.00 eV without RPBE)", "signs": "agree"}, "rates": {"about": "By transition-state theory, at kT/h over the highest in free energy of the top and the two sides, with no tunnelling, diffusion or count of equivalent paths. Where two fragments meet, a constant is per site, and is to be multiplied by both coverages. The adsorbate's atoms vibrate harmonically on a rigid slab, with imaginary modes and those under 50 cm⁻¹ raised to that, which understates the entropy of what is loosely bound.", "°C": [200, 300, 400], "forward": {"rev-vdW-DF2_zero_point_change_to_the_top_eV": -0.02, "rev-vdW-DF2_prefactor_over_the_top_at_300_°C_per_s": "2.4e+12", "log10_rate_constant_per_s": {"rev-vdW-DF2": [6.2, 7.3, 8.1], "r²SCAN+rVV10": [6.6, 7.6, 8.3], "optB88-vdW": [5.7, 6.9, 7.7], "RPBE": [6.2, 7.3, 8.1], "range": [0.9, 0.7, 0.6], "range_without_RPBE": [0.9, 0.7, 0.6]}}, "backward": {"rev-vdW-DF2_zero_point_change_to_the_top_eV": -0.01, "rev-vdW-DF2_prefactor_over_the_top_at_300_°C_per_s": "9.7e+11", "log10_rate_constant_per_s": {"rev-vdW-DF2": [0.9, 2.9, 4.2], "r²SCAN+rVV10": [1.3, 3.2, 4.5], "optB88-vdW": [0.5, 2.5, 3.9], "RPBE": [0.2, 2.3, 3.7], "range": [1.1, 0.9, 0.8], "range_without_RPBE": [0.8, 0.7, 0.6]}}}, "in_rev-vdW-DF2": {"apart": {"SiF2CH3*": "Si to 1 Rh and 1 Si; F to 1 Si", "CH3*": "C to 1 Si", "SiF2*": "Si to 2 Rh"}, "along_the_path": {"before": {"eV_against_the_top_on_the_structures_mesh": -0.59, "parting_C1–Si5_Å": 1.87, "bonded": "Si to 1 Rh"}, "top": {"eV_against_the_top_on_the_structures_mesh": 0.0, "parting_C1–Si5_Å": 2.18, "bonded": "C to 1 Si; Si to 1 Rh and 1 Si"}, "after": {"eV_against_the_top_on_the_structures_mesh": -0.97, "parting_C1–Si5_Å": 3.6, "bonded": "C to 1 Si; Si to 2 Rh"}}, "at_the_top": {"bonds_to_the_slab_Å": {"C1–Si(s)": [2.11], "Si5–Rh(s)": [2.26], "Si5–Si(s)": [2.6]}, "own_bonds_Å": {"C1–H2": 1.1, "C1–H3": 1.1, "C1–H4": 1.11, "C1–Si5": 2.18, "Si5–F6": 1.61, "Si5–F7": 1.61}, "bader_charge_e": -0.07, "bader_charges_e": {"C1": -0.82, "H2": 0.08, "H3": 0.06, "H4": 0.08, "Si5": 2.25, "F6": -0.86, "F7": -0.86}, "work_function_eV": {"clean": 4.84, "with_it": 4.7}, "d_band_centre_of_the_bonded_atoms_when_clean_eV": -2.06, "largest_move_of_a_slab_atom_Å": 0.2, "wavenumbers_cm-1": "94i 45 90 105 160 202 218 239 314 375 417 630 708 806 838 1226 1366 1390 2897 2946 3047", "structure_Å": "C1 0.00 0.00 2.25; H2 -1.09 0.18 2.30; H3 0.19 -1.06 2.44; H4 0.35 0.59 3.12; Si5 1.86 0.88 1.53; F6 1.95 2.09 2.60; F7 2.70 -0.28 2.27; Si(s) -0.28 0.28 0.18; Rh(s) 1.72 1.46 -0.66"}}, "run_times": ["a search for a fragment's poses with the learned potential PET-MAD (103 atoms): 470 s on 16 vCPUs (AMD EPYC).", "a search for a step's saddles with the learned potential PET-MAD (103 atoms): 1,279 s on 16 vCPUs (AMD EPYC).", "rev-vdW-DF2 search for a saddle and its ends in our DFT code, with the learned potential PET-MAD choosing the steps, 2 runs (103 atoms): 976 to 1,329 s each on 16 vCPUs (AMD EPYC, Intel Xeon).", "rev-vdW-DF2 relaxation of a slab in our DFT code (96 atoms): 34 s on 16 vCPUs (AMD EPYC).", "rev-vdW-DF2 single point on a slab in our DFT code, with a search for lower electronic states, 3 runs (96 to 103 atoms): 30 to 287 s each on 16 vCPUs (AMD EPYC).", "r²SCAN+rVV10 single point on a slab in our DFT code, with a search for lower electronic states, 2 runs (96 to 103 atoms): 138 to 433 s each on 16 vCPUs (AMD EPYC, Intel Xeon).", "optB88-vdW single point on a slab in our DFT code, with a search for lower electronic states, 2 runs (96 to 103 atoms): 26 to 59 s each on 16 vCPUs (AMD EPYC, Intel Xeon).", "RPBE single point on a slab in our DFT code, with a search for lower electronic states, 2 runs (96 to 103 atoms): 19 to 42 s each on 16 vCPUs (AMD EPYC, Intel Xeon).", "searches for saddles and their ends with a learned potential, and not DFT (103 atoms): 22 s on one shared H100.", "rev-vdW-DF2 force constants of an adsorbate by finite differences in our DFT code, 2 runs (103 atoms): 755 to 1,195 s each on 16 vCPUs (Intel Xeon)."]}